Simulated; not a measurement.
{"fragment": "Cu(hfac)2", "formula": "CuC10H2O4F12", "abbreviations": {"hfac": "hexafluoroacetylacetonate, C5HO2F6"}, "face": "Cu(111)", "about": "Part of a network of reactions for the thermal atomic layer deposition of Cu on itself. The slab was cut from the crystal at rev-vdW-DF2's lattice (a = 3.608 Å), and is 6.2 Å thick, with its lowest 50% of atoms held. In rev-vdW-DF2's tests of this slab with Cl, CO and an adatom, a finer k-mesh than the energies' moved an energy of adsorption by up to 0.02 eV (1.4%), a wider cell (where the site was the same) by 0.03 eV (2.2%), and more held layers by 0.04 eV (3.0%), where the percentages are of those energies' mean size.", "method": "Plane-wave PAW DFT. rev-vdW-DF2 made the structures and vibrations, from starts that learned potentials proposed, and r²SCAN+rVV10, optB88-vdW and RPBE are single points on those structures. optB88-vdW is close kin to rev-vdW-DF2, so their agreement shows little, and RPBE has no dispersion, so it binds large fragments too weakly. A star marks what is adsorbed. Each fragment is alone in its cell on a clean face, where a film that grows is crowded and rough. Energies are electronic, with no zero-point energy unless they say so. The slab is Cu100, with its lowest 50 atoms held, in a cell of 1.41 nm² by 25 Å, with a dipole correction. Its k-mesh is 2×2 shifted for structures and 3×3 shifted for energies, which are extrapolated from a Gaussian smearing of 0.2 eV. Each energy had a search for lower electronic states. rev-vdW-DF2's also tested for a magnet, and the other methods have spin only where it found one. Free molecules and solids were relaxed in rev-vdW-DF2 too, in cells and meshes of their own, and each method has one cutoff for them and the slab. Atoms count as bonded within 1.22 times the sum of their covalent radii plus 0.1 Å, and hollows of different stacking aren't told apart. Wavenumbers are with the slab held still, so by the reduced mass the stretch of a bond to one of its atoms is too low, by up to about half where that atom is much the lighter.", "search": "The learned potential PET-MAD relaxed 112 starts, which were made by bringing the free molecule down onto the face, and as that could put its centre on the slab, 72 more that were docked. It then tried 96 changes to the lowest. Another learned potential relaxed 144 more starts. DFT relaxed 4 of the proposed structures.", "known_errors": ["Against 9 binding energies of H, O and small molecules on Ru, Rh and Ir, derived from measurements, the mean absolute error was 0.33 eV (29% of the mean size) in rev-vdW-DF2, 0.49 (43%) in r²SCAN+rVV10, 0.33 (29%) in optB88-vdW and 0.29 (25%) in RPBE. In rev-vdW-DF2, all of them were too strong. RPBE's error is mostly that of NH₃ and two alkanes, which it binds too weakly or not at all. In rev-vdW-DF2, 7 differences between them of over 0.2 eV (0.61 on average) were 25% off, and 100% had the right sign. So rev-vdW-DF2 missed our pass mark (0.2 eV and 25%, with differences under 50% off and 85% right in sign). Trends between faces are barely tested. No measured case had a halogen, a precursor or a large ligand, or was on Mo or a compound.", "In all 26 whole reactions that were checked against tabulated enthalpies (of metal halides, carbonyls and RuO₄), all four methods put the way from the gaseous precursor to the film too far uphill, by a mean 1.6 to 1.9 eV a molecule (47% to 57% of the mean size). Their spread doesn't show this error, and how it's shared among the steps is unknown.", "A random 75 early fragments were searched again, about three times as hard and from another seed. In rev-vdW-DF2 that found a state over 0.1 eV lower (3% of a mean formation energy) in 6 of them, by at most 0.8 eV. The larger ones among them had had about 50 to 65 starts on PET-MAD, where later ones have 112."], "first_starts_that_became_something_else_on_PET-MAD": {"Cu(hfac)* + hfac*": 4}, "adsorption_energy_eV": {"reaction": "Cu(hfac)2(g) → Cu(hfac)2*", "unpaired_electrons_in_the_gas": 1, "rev-vdW-DF2": -1.65, "r²SCAN+rVV10": -2.08, "optB88-vdW": -2.04, "RPBE": 0.42, "range": "2.50 eV, 162% of their mean size (0.43 eV without RPBE)", "signs": "differ, but only by RPBE's"}, "formation_energy_eV": {"reaction": "Cu(solid) + 4 H2O(g) + 10 CH4(g) + 12 HF(g) → Cu(hfac)2* + 29 H2(g)", "rev-vdW-DF2": 18.89, "r²SCAN+rVV10": 19.84, "optB88-vdW": 17.9, "RPBE": 24.07, "range": "6.17 eV, 31% of their mean size (1.94 eV without RPBE)", "signs": "agree"}, "desorption": {"about": "Whole, by detailed balance with an ideal gas, assuming that every collision sticks with no barrier, on 15 sites a nm². It may react sooner. The adsorbate's atoms vibrate harmonically on a rigid slab, with imaginary modes and those under 50 cm⁻¹ raised to that, which understates the entropy of what is loosely bound.", "°C": [200, 300, 400], "rev-vdW-DF2_zero_point_change_on_adsorbing_eV": -0.06, "free_energy_of_adsorption_at_10_Pa_eV": {"rev-vdW-DF2": [-0.31, -0.03, 0.24], "r²SCAN+rVV10": [-0.73, -0.46, -0.19], "optB88-vdW": [-0.69, -0.41, -0.14]}, "log10_rate_constant_per_s": {"rev-vdW-DF2": [0.3, 3.3, 5.3], "r²SCAN+rVV10": [-4.2, -0.5, 2.1], "optB88-vdW": [-3.8, -0.1, 2.4], "range": [4.5, 3.8, 3.2]}, "unbound_at_this_structure_or_too_weakly_bound_for_a_rate_in": ["RPBE"]}, "in_rev-vdW-DF2": {"bonded": "Cu to 3 Cu; O to 1 Cu; O to 2 Cu", "bonds_to_the_slab_Å": {"Cu1–Cu(s)": [2.41, 2.42, 2.5], "O2–Cu(s)": [2.15], "O7–Cu(s)": [2.12, 2.14]}, "own_bonds_Å": {"Cu1–O2": 2.23, "O2–C3": 1.28, "C3–C4": 1.4, "C4–C6": 1.4, "C6–O7": 1.28, "C6–C8": 1.54, "C8–F9": 1.36, "C8–F10": 1.35, "C8–F11": 1.34, "C3–C12": 1.54, "C12–F13": 1.36, "C12–F14": 1.35, "C12–F15": 1.35, "Cu1–O16": 1.99, "O16–C17": 1.26, "C17–C18": 1.4, "C18–C20": 1.4, "Cu1–O21": 2.01, "C20–O21": 1.27, "C20–C22": 1.55, "C22–F23": 1.36, "C22–F24": 1.35, "C22–F25": 1.35, "C17–C26": 1.55, "C26–F27": 1.34, "C26–F28": 1.36, "C26–F29": 1.35}, "bader_charge_e": -1.01, "bader_charges_e": {"Cu1": 0.6, "O2": -1.14, "C3": 0.81, "C4": -0.01, "C6": 0.8, "O7": -1.14, "C8": 1.75, "F9": -0.63, "F10": -0.63, "F11": -0.62, "C12": 1.75, "F13": -0.63, "F14": -0.63, "F15": -0.62, "O16": -1.1, "C17": 0.84, "C18": -0.04, "C20": 0.83, "O21": -1.11, "C22": 1.74, "F23": -0.63, "F24": -0.63, "F25": -0.62, "C26": 1.75, "F27": -0.62, "F28": -0.63, "F29": -0.63}, "work_function_eV": {"clean": 5.04, "with_it": 5.41}, "d_band_centre_of_the_bonded_atoms_when_clean_eV": -2.45, "largest_move_of_a_slab_atom_Å": 0.12, "wavenumbers_cm-1": "13 17 19 20 23 27 28 29 37 43 47 55 59 67 79 90 95 98 120 123 142 146 163 173 203 228 240 241 246 252 256 294 298 301 334 340 365 422 430 453 477 486 489 500 503 548 557 560 563 628 647 695 706 708 713 732 749 782 784 807 820 915 924 1039 1047 1058 1071 1073 1086 1119 1123 1127 1130 1141 1158 1200 1206 1266 1276 1378 1450 1512 1517 1519 1584 3141 3152", "poses_and_their_eV_above_it_on_the_structures_mesh": [["Cu to 3 Cu; O to 1 Cu; O to 2 Cu", 0.0], ["Cu to 3 Cu; O to 1 Cu (×2)", 0.02], ["Cu to 3 Cu; O to 1 Cu", 0.18]], "structure_Å": "Cu1 0.00 0.00 1.87; O2 0.20 2.20 2.18; C3 0.72 2.67 3.25; C4 2.02 2.47 3.71; H5 2.26 2.78 4.73; C6 3.04 1.88 2.95; O7 2.98 1.62 1.70; C8 4.40 1.59 3.60; F9 5.30 2.53 3.19; F10 4.87 0.39 3.23; F11 4.36 1.64 4.95; C12 -0.26 3.49 4.10; F13 -0.63 4.61 3.41; F14 0.26 3.89 5.28; F15 -1.38 2.79 4.35; O16 -1.43 -0.77 3.01; C17 -1.18 -1.71 3.82; C18 0.06 -2.21 4.23; H19 0.07 -3.04 4.94; C20 1.29 -1.69 3.80; O21 1.50 -0.74 2.99; C22 2.59 -2.30 4.37; F23 3.41 -2.67 3.35; F24 2.37 -3.39 5.14; F25 3.24 -1.39 5.12; C26 -2.46 -2.39 4.36; F27 -3.35 -1.48 4.79; F28 -3.05 -3.11 3.35; F29 -2.22 -3.26 5.37; Cu(s) -0.01 -1.64 -0.01; Cu(s) -1.34 0.58 -0.06; Cu(s) 1.27 0.55 -0.10; Cu(s) -0.02 2.80 0.12; Cu(s) 3.87 0.56 0.05; Cu(s) 2.55 2.85 0.02"}, "run_times": ["a search for a fragment's poses with the learned potential PET-MAD (129 atoms): 4,103 s on 16 vCPUs (Intel Xeon).", "relaxations with a learned potential, and not DFT (129 atoms): 56 s on one shared H100.", "rev-vdW-DF2 relaxation of a slab, 5 runs (100 to 129 atoms): 52 to 2,279 s each on 16 vCPUs (AMD EPYC, Intel Xeon).", "rev-vdW-DF2 single point on a slab, with a search for lower electronic states, 3 runs (100 to 129 atoms): 39 to 812 s each on 16 vCPUs (AMD EPYC, Intel Xeon).", "r²SCAN+rVV10 single point on a slab, with a search for lower electronic states, 2 runs (100 to 129 atoms): 264 to 611 s each on 16 vCPUs (AMD EPYC).", "optB88-vdW single point on a slab, with a search for lower electronic states, 2 runs (100 to 129 atoms): 194 to 396 s each on 16 vCPUs (Intel Xeon).", "RPBE single point on a slab, with a search for lower electronic states, 2 runs (100 to 129 atoms): 118 to 168 s each on 16 vCPUs (AMD EPYC, Intel Xeon).", "a run of the DFT code that needed more memory (129 atoms): 904 s on 16 vCPUs (AMD EPYC).", "rev-vdW-DF2 single point on a slab, with a search for lower electronic states (129 atoms): 553 s on 32 vCPUs (AMD EPYC).", "rev-vdW-DF2 force constants of an adsorbate by finite differences in the DFT code, 5 runs (129 atoms): 1,203 to 1,950 s each on 16 vCPUs (AMD EPYC, Intel Xeon)."]}